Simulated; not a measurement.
{"formula": "CaAu2F12", "space_group": "P-4m2", "property": "orbital make-up of the electronic states", "method": {"name": "r²SCAN+rVV10, with Löwdin's projections of the states", "program": "our DFT code", "known_error": "In our tests on 61 crystals, our DFT code and VASP agreed within 0.05 eV on a centre and 1 point on a share nine times in ten, but another choice of orbitals often changes a share by 10 to 60% of itself, and typically moves a centre by 0.1 eV, or by 0.3 for an early metal's d and 0.7 for a metal's p."}, "notes": ["Our DFT code projects the states on free atoms' orbitals, made orthogonal by Löwdin's method, and our own script averages over energy, so counts and shares are approximate.", "A shell's centre is the mean energy of the middle 80% of its filled states, over all its element's atoms, and its marks are the means around their 10% and 90% points. Its count includes its share of the bonds, so a formally empty shell has one too.", "What a shell has below the lowest energy that is counted, as in the 2s bands of N, O and F, is left out, so its count can be short.", "Energies are from the valence-band top, and states are counted down to −12 eV. A shell may have gaps between its marks, so its centre is a mean and needn't be a level. Weight in a distant band can pull a mark far out, and the centre too.", "The shares of the highest filled and the lowest empty state are means over any states that are degenerate with them. Those within 0.3 eV can differ, since a flatter band nearby can outweigh that state.", "The rest of the states lies in shells that aren't named, such as most elements' outer s, or in no orbital, as between the atoms. Most metals' empty p shells aren't projected on, so their neighbours' counts and shares take in part of that weight.", "The empty d shell of Ca is projected on for the shares, and not for the counts.", "The d shell of Ca is wide enough to take in part of the neighbours' states, so its weight in the filled states can be too high.", "These states are calculated without spin–orbit coupling, which would split Au 5d.", "The remaining notes are on the crystal's structure and ground state.", "A crystal with this formula and space group has been made, but this one began from another, predicted structure, and needn't have the same arrangement of atoms.", "A real form can lie above another if it is made at high pressure or temperature. DFT can also misrank two forms, as r²SCAN puts rutile above anatase, and hcp Co above bcc.", "In our tests on compounds of Rh, Ir, Pd, Pt or Au with oxygen or a halogen, the gap in r²SCAN+rVV10 was typically 30 to 50% narrower than HSE06's, which may itself be too wide."], "caution": "The crystal's structure or ground state is in some doubt; see the notes after the results.", "values": {"filled_shells": {"Au 5d": {"electrons_per_atom": 7.9, "centre_eV": -5.25, "lower_mark_eV": -6.9, "upper_mark_eV": -0.6}, "F 2p": {"electrons_per_atom": 5.5, "centre_eV": -2.37, "lower_mark_eV": -5.6, "upper_mark_eV": -0.7}}, "shares_within_0.3_eV_of_the_valence_band_top_percent": {"F 2p": 78, "Au 5d": 21, "the rest": 1}, "shares_within_0.3_eV_of_the_conduction_band_bottom_percent": {"F 2p": 54, "Au 5d": 42, "Ca 3d": 1, "the rest": 4}, "shares_of_the_highest_filled_state_percent": {"F 2p": 78, "Au 5d": 22, "the rest": 1}, "shares_of_the_lowest_empty_state_percent": {"F 2p": 51, "Au 5d": 44, "Ca 3d": 1, "the rest": 5}}, "structure": {"cell": {"a": 6.014, "c": 6.465}, "sites": [["Ca", "1a", 0, 0, 0], ["Au", "2g", 0, 0.5, 0.2391], ["F", "2g", 0, 0.5, -0.0564], ["F", "2g", 0, 0.5, 0.5316], ["F", "8l", 0.2579, 0.2066, 0.7718]], "relaxed_in": "r²SCAN+rVV10", "starting_structure": "a calculated one from the Open Quantum Materials Database"}, "ground_state": {"method": "r²SCAN+rVV10", "program": "our DFT code", "energy_above_hull_meV_per_atom": 34, "magnetic_order": "none"}, "notes_on_the_results": {"notes": ["The remaining notes are on the crystal's structure and ground state.", "The crystal's relaxation moved far from the starting structure.", "The crystal lies 34 meV per atom above another structure of this formula, one built by analogy in space group C2."]}, "run_times": {"this_property": ["Our DFT code, r²SCAN+rVV10 single point with density of states, 2 runs (15 atoms, 4×4×4 k-mesh, 9×9×9 k-mesh for the density of states): 13 to 20 s each on 16 vCPUs (AMD EPYC).", "Of these, the runs added for the analysis of the shells (methods run: r²SCAN+rVV10) used 5.3 vCPU-minutes.", "Of these, the runs added for the analysis of the band edges (methods run: r²SCAN+rVV10) used 3.5 vCPU-minutes.", "A calculation may also rest on runs that weren't added for it."]}}